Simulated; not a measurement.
{"formula": "EuCuOSe", "space_group": "P4/nmm", "property": "band gap", "method": {"name": "HSE06, without phonons or spin–orbit coupling", "program": "dft", "known_error": "In our tests HSE06 left no gap in two magnets that are measured to have one of about 1 eV or more."}, "notes": ["The calculation keeps the crystal's symmetry, so it could miss a gap that needs orbitals or charges to order, or atoms to pair.", "The remaining notes are on the crystal's structure and ground state.", "r²SCAN can make the volume of a compound of divalent Eu 5% too small. It also binds trivalent Eu too weakly, by about 0.6 eV for each Eu atom beyond its usual error, in our test against measurement.", "r²SCAN can choose the wrong magnetic order in a metal."], "caution": "The crystal's structure or ground state is in some doubt; see the notes after the results.", "values": {"band_gap_eV": 0.0}, "structure": {"origin_choice": 2, "cell": {"a": 3.964, "c": 8.943}, "sites": [["Eu", "2c", 0.25, 0.25, 0.3719], ["Cu", "2a", 0.75, 0.25, 0], ["O", "2b", 0.75, 0.25, 0.5], ["Se", "2c", 0.25, 0.25, 0.8338]], "relaxed_in": "r²SCAN", "starting_structure": "a calculated one from the Materials Project"}, "ground_state": {"method": "r²SCAN", "program": "dft", "energy_above_hull_meV_per_atom": 0, "band_gap_eV": 0.0, "magnetic_order": "ferromagnetic", "kind_of_order_is_decided_in_this_method": false}, "notes_on_the_results": {"notes": ["It isn't counted as a half-metal in HSE06: the minority spin has a gap of 2.39 eV, but the Fermi level lies at or beyond its lower edge.", "The remaining notes are on the crystal's structure and ground state.", "Its Eu has a moment of about 6 μB, which marks it as trivalent, or nearly so. The real trivalent ion has no moment in its ground state, since its orbital moment, which is left out here, cancels its spin. r²SCAN also puts its one empty majority-spin 4f level at or just above the Fermi level, which closes any real gap or makes it far too narrow.", "The magnetic order is undecided, since the lowest states are too close to rank with confidence.", "r²SCAN puts europium's filled 4f states too high, which often closes a gap, and then makes its magnetic order unreliable. In that functional the crystal's electrons nearly fill whole bands, so the real one may well be a semiconductor."]}, "run_times": {"this_property": ["HSE06 single point with band energies, 2 runs (8 atoms, 147 k-points, bands at 13 k-points, spin-polarised): 7.2 to 8.3 min each on 16 vCPUs (AMD EPYC).", "PBEsol+U single point (8 atoms, 16 k-points, spin-polarised): 11 s on 4 vCPUs (AMD EPYC).", "PBEsol+U search for the lowest filling of the orbitals (8 atoms, 16 k-points, spin-polarised, light settings): 2.1 min on 4 vCPUs (AMD EPYC).", "PBEsol+U single point (8 atoms, 16 k-points, spin-polarised): 6 s on 4 vCPUs (AMD EPYC).", "Together these used 4.3 vCPU-hours."]}}